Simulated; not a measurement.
{"film": "amorphous Ga–Zn oxide (Ga:Zn = 2:1)", "defect": "one added H", "method": "Plane-wave PAW DFT in VASP 6.6.1, with the potentials In_d, Ga_d_GW, Zn, O and H, at 450 eV, in a periodic amorphous cell of about 72 metal atoms, made self-consistent at the one k-point (¼, ¼, ¼). Each run begins with a rough one in PBEsol, which in a charged cell gives a BRMIX warning, as it starts from neutral atoms. Every run is a single point at a structure that r²SCAN relaxed in our DFT code, in a cell that a learned potential had quenched. A defect's structure is a minimum from a search about one site. It needn't be the lowest there, nor its charge the stable one. The cell has one defect for about 100 O, and a uniform background cancels any charge. Its O are matched to the perfect film's by the least movement, which also names any vacant site, and a distance from the defect is from the nearest of that site and its H. r²SCAN and LAK are meta-GGAs, and HSE06 is a screened hybrid. A shift is a core electron's binding energy, as XPS sees it, less its element's mean in the perfect cell. An initial-state shift has no hole, and is that of the depth of r²SCAN's 1s level, for the metals too. A shift with the hole comes from the cost in total energy of taking an electron from one atom's O 1s, In 3d, Ga 2p or Zn 2p shell and out of the cell, while the valence electrons relax, without spin, and the atoms and the other core electrons are held. That cost less the 1s level's depth is set against its mean over eight O, or two atoms of that metal, drawn at random from the perfect cell, and the difference is added to the initial-state shift. A defect's cell is aligned with the perfect one on the levels of the half of the atoms that lie furthest from the defect. The atoms described are any hydroxyl's O, the nearest metal to any H on metal and, where electrons are trapped, the nearby metal or pair of metals whose spheres gain most s electrons in r²SCAN. Beside an H, those must also match the metals that hold the electrons in our DFT code. If that leaves no O or no metal, the most changed one is added, which is that within 4 Å whose 1s level the defect moves most, up or down. In, Ga and Zn count as bonded to O within 2.65, 2.35 and 2.5 Å, and to H within 2.45, 2.2 and 2.25, and H to O within 1.3.", "film's_making": "The film is modelled by 8 cubic, periodic and stoichiometric cells of 168 atoms, with no surface and no hydrogen of their own. A learned potential cooled each from a melt, at 10 K/ps from 1,900 to 700 K, at no pressure. r²SCAN relaxed the cells to zero pressure, though a cube keeps a shear stress of about 1 GPa, and aged them: it put a vacancy (neutral, and +2) or a proton at each O, or a hydride beside each metal atom, relaxed, undid that and relaxed again, and kept any form that was over 0.04 eV lower with no O–O or metal–metal bond. A wider search can still find lower ones. A sputtered or ALD film isn't made so, and its structure may differ.", "known_errors": "An initial-state shift can have the wrong sign beside a defect: in our first 450 or so defects, r²SCAN's hole added 0.4 to 1.0 eV at a hydroxyl, and took 0.3 to 1.0 eV from a metal with trapped electrons, 0.2 ± 0.1 from a hydride's metal and 0.1 ± 0.2 from an O beside a vacancy. Beside a charged defect that was alone, with no free carriers, the shifts would be roughly 0.2 eV higher for each positive charge and lower for each negative one, which can be 100% of them, and that isn't added. The few drawn atoms leave the zero of the shifts with a hole unsure by about 0.04 eV, or 8% of a shift of 0.5 eV. In five defects' cells, a cutoff of 600 eV or four k-points moved r²SCAN's shifts by at most 0.01 eV, or 2% of their mean size. Between gases, such shifts were within about 5% of those of PySCF with all electrons, though each metal had only two or three gases. No larger cell was tried, and no second code has repeated a film.", "lab_check": "Against hydroxyls' measured O 1s shifts in eight crystalline hydroxides and oxyhydroxides, r²SCAN's were 14% (0.16 eV) off on average, mostly too small, which passes our bar of 25%. LAK's and HSE06's were 12% off. In amorphous InGaZnO₄, ZnGa₂O₄ and ZnAl₂O₄, seven separations of O 1s from a metal's line, less the same in that metal's own oxide, were 92% (0.23 eV) off in r²SCAN, which misses that bar, though the sources themselves scatter by 0.1 to 0.3 eV. The shifts of metal–metal bonds in GaSe and InSe had the right sign and were 33% too small, but are too few for a test. No shift at a vacancy or a hydride was checked.", "series": "XPS shifts: added H atoms in amorphous Ga–Zn oxide (Ga:Zn = 2:1)", "cell": {"name": "cell 6, site 94", "atoms_with_no_defect": "Ga48 Zn24 O96", "side_Å": 12.84, "film's_density_g/cm³": 5.08}, "charge": "−1", "hydrogen_is": "a hydroxyl", "atoms_within_4_Å_of_the_defect_or_described_below,_by_their_numbers_in_this_cell,_xyz_in_Å": "H 168: 0.00 0.00 0.00; O 146: 0.19 -0.67 0.67; O 143: 0.24 0.30 -2.16; O 118: -1.56 1.15 1.34; Ga 32: -0.58 -0.11 2.42; Ga 45: 2.05 -0.51 1.40; Ga 21: 0.37 -1.57 -2.07; O 84: 2.78 0.23 -0.12; O 94: -0.79 -2.52 -0.99; Ga 30: -0.77 2.79 0.91; O 83: 1.19 0.48 2.76; Ga 23: -3.02 0.57 0.32; Zn 51: 2.37 2.08 -0.48; Zn 61: -1.15 1.88 -2.35; O 72: 1.01 3.12 0.47; Zn 62: 0.62 -3.28 0.22; O 128: 1.91 -2.40 1.40; Ga 46: -2.51 -2.36 -0.39; O 124: 2.07 -2.14 -1.80; O 101: -1.47 3.06 -0.89; O 155: -3.19 -1.28 0.97; O 106: -0.73 -1.81 3.18; Ga 5: 3.44 -1.13 -1.21; Ga 36: 1.22 1.18 -3.53; O 123: 2.57 1.93 -2.37; Ga 26: -3.51 0.07 -2.00", "about_this_form": ["Its H is bonded as at charge +1, and metals nearby trap the two further electrons. Except in Ga-rich films with no In, such forms nearly always lie over their site's form at +1 in HSE06, even with the Fermi level at the conduction edge.", "The film doesn't go back once this defect is undone, so its changes include a lasting rearrangement."], "atoms": [{"line": "O 1s of atom 146", "is": "a hydroxyl's O", "neighbours_(and_how_many_O_each_metal_has)": "Ga at 1.99 Å (5 O), Ga at 2.01 Å (5 O); H at 0.966 Å", "from_the_defect_Å": 0.97, "in_the_perfect_film": "Ga at 1.81 Å (4 O), Ga at 1.85 Å (4 O), Zn at 1.99 Å (4 O)", "moved_from_there_Å": 3.37, "initial-state_shift_in_r²SCAN_eV": -0.14, "of_which_the_change_from_the_perfect_film_eV": 0.46, "shift_with_the_hole_eV": {"r²SCAN": 0.49, "LAK": 0.63, "HSE06": 0.48}}, {"line": "Ga 2p of atom 23", "is": "a metal with a share of the trapped electrons", "neighbours": "O at 1.87, 1.89 and 1.97 Å; nearest metal Ga at 2.43 Å", "from_the_defect_Å": 3.09, "in_the_perfect_film": "O at 1.81, 1.83, 1.87 and 1.87 Å; nearest metal Ga at 2.98 Å", "moved_from_there_Å": 0.35, "s_electrons_gained_in_r²SCAN": 0.1, "initial-state_shift_in_r²SCAN_eV": 0.05, "of_which_the_change_from_the_perfect_film_eV": 0.08, "shift_with_the_hole_eV": {"r²SCAN": -0.35, "LAK": -0.38, "HSE06": -0.39}}, {"line": "Ga 2p of atom 26", "is": "a metal with a share of the trapped electrons", "neighbours": "O at 1.86, 1.88 and 1.90 Å; nearest metal Ga at 2.43 Å", "from_the_defect_Å": 4.04, "in_the_perfect_film": "O at 1.83, 1.84, 1.85 and 1.88 Å; nearest metal Zn at 2.85 Å", "moved_from_there_Å": 0.54, "s_electrons_gained_in_r²SCAN": 0.09, "initial-state_shift_in_r²SCAN_eV": -0.07, "of_which_the_change_from_the_perfect_film_eV": 0.1, "shift_with_the_hole_eV": {"r²SCAN": -0.47, "LAK": -0.52, "HSE06": -0.53}}], "other_atoms_within_4_Å": {"columns": "the atom (and its neighbours), its distance from the defect in Å, its initial-state shift in r²SCAN, and the change in that from the perfect film, in eV", "rows": ["O 143 (Ga2Zn) 2.20 -0.07 0.22", "O 118 (Ga3) 2.35 0.18 -0.44", "Ga 32 (5 O, was 4 O) 2.49 -0.24 -0.39", "Ga 45 (5 O, was 4 O) 2.54 -0.59 -0.38", "Ga 21 (4 O) 2.62 -0.14 0.12", "O 84 (Ga2Zn) 2.79 -0.32 -0.36", "O 94 (Ga2Zn) 2.82 -0.18 -0.28", "Ga 30 (5 O) 3.03 0.05 -0.09", "O 83 (Ga2Zn2, was Ga2Zn) 3.05 -0.69 -0.49", "Zn 51 (4 O) 3.19 -0.26 -0.02", "Zn 61 (4 O) 3.22 0.71 0.77", "O 72 (GaZn3) 3.31 0.09 -0.01", "Zn 62 (4 O) 3.35 -0.24 -0.16", "O 128 (Ga2Zn) 3.38 -0.19 -0.55", "Ga 46 (4 O) 3.47 0.06 -0.10", "O 124 (Ga2) 3.48 -0.50 -0.02", "O 101 (Ga2Zn) 3.51 -0.06 0.19", "O 155 (Ga2Zn) 3.57 0.14 -0.13", "O 106 (Ga3) 3.73 -0.10 -0.47", "Ga 5 (4 O) 3.82 -0.13 -0.21", "Ga 36 (5 O) 3.92 -0.01 0.35", "O 123 (Ga2Zn) 3.99 -0.38 0.14"]}, "initial-state_shifts_in_r²SCAN_of_the_cell's_95_O_other_than_a_hydroxyl's": {"mean_change_from_the_perfect_film_of_the_12_within_4_Å_eV": -0.18, "greatest_eV": {"here": 0.82, "at_the_same_sites_in_the_perfect_film": 0.83}, "number_over_+0.8_eV": {"here": 1, "at_the_same_sites_in_the_perfect_film": 2}}, "rough_addition_to_the_shifts_beside_the_defect_if_it_were_alone,_with_no_background_or_free_carriers,_as_a_point_charge_in_the_film's_calculated_static_permittivity_eV": -0.26, "mean_seconds_for_one_hole_on_16_vCPUs,_with_the_last_two_starting_from_r²SCAN's_orbitals": {"the start in PBEsol": 274, "r²SCAN": 345, "LAK": 390, "HSE06": 3050}, "run_times": ["r²SCAN ground state, with core levels and field gradients, in VASP, 2 runs (168 to 169 atoms): 411 to 544 s each on 16 vCPUs (AMD EPYC, Intel Xeon).", "single points with a core hole in r²SCAN, then LAK, then HSE06, in VASP, 3 runs (169 atoms): 3,395 to 4,825 s each on 16 vCPUs (AMD EPYC, Intel Xeon).", "LAK ground state, with core levels and field gradients, in VASP (169 atoms): 870 s on 16 vCPUs (AMD EPYC).", "HSE06 ground state, with core levels and field gradients, in VASP (169 atoms): 3,585 s on 16 vCPUs (Intel Xeon)."]}